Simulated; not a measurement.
{"formula": "YMg2Au2Zn2", "space_group": "R-3m", "property": "plasma frequency and Fermi velocity", "method": {"name": "r²SCAN", "program": "The DFT code and BoltzTraP2 26.3.1", "known_error": "In our tests on 28 metals, its plasma frequencies missed the measured ones by 13% in the median and were mostly too high, most of all in the magnets Fe and FeSn, at 1.7 and 2.6 times the measured."}, "notes": ["BoltzTraP2 interpolated the bands from 438 irreducible k-points. The sums over the Fermi surface are at 300 K, without spin–orbit coupling. The plasma frequency is Drude's, unscreened. All electrons are taken to have one mean free path λ, which isn't calculated. Correlations that make electrons heavier are left out."], "structure": {"cell": {"a": 4.491, "c": 23.519}, "sites": [["Y", "3a", 0, 0, 0], ["Mg", "6c", 0, 0, 0.1335], ["Au", "6c", 0, 0, 0.2528], ["Zn", "6c", 0, 0, 0.408]], "relaxed_in": "r²SCAN", "starting_structure": "a calculated one from the Alexandria database"}, "values": {"plasma_frequency_eV": 5.43, "rms_fermi_velocity_1e5_m_per_s": 7.04, "resistivity_times_mean_free_path_1e-16_ohm_m2": 12.8, "lowest_plasma_frequency_eV": 4.12, "highest_plasma_frequency_eV": 5.98, "resistivity_times_mean_free_path_along_best_axis_1e-16_ohm_m2": 11.0, "resistivity_times_mean_free_path_along_worst_axis_1e-16_ohm_m2": 19.5}, "ground_state": {"method": "r²SCAN", "program": "dft", "energy_above_hull_meV_per_atom": 40, "magnetic_order": "none"}, "notes_on_the_results": {"notes": ["The plasma frequency is 5.98 eV in the ab plane and 4.12 along c, with a root mean square of 5.43. On their own k-mesh, these sums have 0.44 states per eV and atom at the Fermi level.", "The resistivity times λ is 11.0 × 10⁻¹⁶ Ω m² in the ab plane and 19.5 along c, with a harmonic mean of 12.8."]}, "run_times": {"this_property": ["r²SCAN single point with band energies, 2 runs (7 atoms, 392 k-points): 14 s (bands at 66 k-points) and 21 s (bands at 169 k-points) on 4 vCPUs (AMD EPYC).", "r²SCAN single point with band energies, 3 runs (7 atoms, 392 k-points): from 9 s (bands at 438 k-points) to 16 s (bands at 320 k-points) on 16 vCPUs (AMD EPYC), summing to 36 s.", "BoltzTraP2, band interpolation and Boltzmann transport, 3 runs (7 atoms, 6 bands): from 13 s (66 irreducible k-points) to 16 s (169 irreducible k-points) on 4 vCPUs (AMD EPYC), summing to 44 s.", "Together these used 15 vCPU-minutes."]}}